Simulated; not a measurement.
{"property": "formation energy and charge levels of a defect in a 2D semiconductor or insulator", "host": "monolayer WSi₂N₄ (MoSi₂N₄ type (α₁))", "formula": "WSi2N4", "defect": "Ta on a site of W", "symbol": "Ta_W", "series": ["Atoms on a site of W, in monolayer WSi₂N₄, with what is put in changing", "Monolayers with Ta on the site of a cation, with the host changing"], "method": "Plane-wave PAW DFT in our DFT code, on a free-standing monolayer that repeats only in its plane, with no symmetry and no vibrations. r²SCAN+rVV10 made 55 rough relaxations in a cell of 112 sites at one k-point, from different sites, remade bonds, random moves and net spins, and from the lowest neutral shapes among 120 relaxations in a learned potential. The search had no starts from the learned potential PET-MAD. In 3,051 other cases its starts gave a neutral form over 0.1 eV (4% of a typical gap) below the other first starts' in 1.0%, and such a form of another defect in 2.4%. That test covered only neutral states. r²SCAN+rVV10 relaxed the lowest few at each charge in the main cell of 252 sites at Γ, and HSE06, which has no dispersion here, relaxed the lowest few of those, and each charge's shape at the next. r²SCAN+rVV10 also tried HSE06's lowest. rev-vdW-DF2 relaxed only r²SCAN+rVV10's lowest, or failing that HSE06's. Each of these three functionals has its own lattice, which is held. Forces were brought under 0.025 eV/Å. The charges from −2 to +2 were tried. The screened hybrid is a single point on HSE06's structure. It is r²SCAN with a share of exact exchange that follows the sheet's calculated screening, from 11% at short range to 100% at long range. Spin–orbit coupling is only in the values that name it, which are single points with any moment along the normal. Each listed charge's lowest state in the main cell was tested by our DFT code's search for lower electronic states. A charged cell is corrected to a lone defect by our own form of the dielectric-slab correction (after Komsa and others, Phys. Rev. X 4, 031044), with r²SCAN+rVV10's static polarisabilities and the far atoms' potentials.", "lab_check_and_known_error": "This kind missed its lab check for levels, sites and ionisation energies, and passed it for the type of doping. The levels were measured by tunnelling in Mo and W dichalcogenides on substrates, while these sheets are free, and are themselves uncertain by 0.1 to 0.35 eV. With spin–orbit shifts added, HSE06's one-electron levels missed 21 measured depths by 0.30 eV on average (14% of the gap, against a mark of 10%), mostly by being shallower, and ordered 87% of clearly different pairs rightly. Its charge transition levels missed 12 by 0.29 eV (15%), the screened hybrid's by 0.27 (14%), and both ordered only 55% rightly. HSE06 had the measured type of doping in 24 of 26 cases, and the site, shape or spin in 10 of 14, some of them measured on thicker crystals, and two hosts' ionisation energies missed by 3% on average. Before doubtful measurements were set aside those were 25 of 29, 10 of 15 and, for three hosts, 6%. No formation energy was checked against a measurement. In r²SCAN+rVV10, and mostly in Mo and W dichalcogenides, a cell about twice as large moved formation energies and levels by 0.02 eV on average (under 1% of the mean energy or gap), though a shallow carrier's can move by 0.2. In that functional VASP repeated 49 formation energies to 0.02 eV on average (0.7% of their mean size), and 99 levels to under 0.01 eV (0.3% of the gap). In 59 cases from across this kind, a search with three times the starts found an HSE06 state that was over 0.1 eV lower (4% of a typical gap) at 10 of 195 charges, by up to 0.85 eV, though at none in a Mo or W dichalcogenide.", "definitions": "A defect counts as named while its guests stay near their sites and no other atom leaves its own by most of a bond. Other defects of the same atoms, such as swaps, weren't searched in full. Charge transition levels are thermodynamic, between the lowest shapes and spins found at each charge, and include the weakly screened energy of charging a sheet in vacuum. Of the band gaps, only the screened hybrid's and G₀W₀'s have that energy too, so a level just beyond another method's edge (a negative depth) can be inside a free sheet's gap. The screened hybrid's depths can be a few tenths of an eV too large, as its gap is mostly wider than G₀W₀'s and lacks spin–orbit coupling. A substrate or a dielectric would narrow the gap, and make donors and acceptors shallower. A carrier spreads over the cell if its mean weight on the outer half of the atoms is over 60% of that on all. A charge that is only such a carrier isn't counted, and a method that doesn't hold a charge has no value for its levels. A defect that is positive at mid-gap acts as a donor, and one that is negative as an acceptor, while a neutral one may still be a deep trap. There two charges are given where a level lies within 0.1 eV, and a neutral defect's spread carrier counts as given up. The screening length is 2π times the in-plane polarisability. One-electron levels are Kohn–Sham eigenvalues above that method's valence band, aligned by the far atoms with no charge correction. They're among the ten bands on either side of the last filled one, less those that spread over the cell. Without spin or spin–orbit coupling each holds two electrons. HSE06's solid reservoirs have r²SCAN+rVV10's cells, which are scaled to its own minimum unless they hold layers, chains or molecules. In a limit that is rich in one of the host's elements, the monolayer sets the other's, and no further compound is considered. A method in which the monolayer is unstable against its elements has no such limits. Heights count from the bent sheet, and nearest atoms are in Å from the defect's middle, with z along the normal. Moments are Hirshfeld's. A small v is a vacancy.", "notes": ["At the charge +2, r²SCAN+rVV10 didn't hold a further hole at the defect.", "At the charge +1, HSE06 didn't hold a further hole at the defect.", "At the charge -2, r²SCAN+rVV10 didn't hold a further electron at the defect."], "host_values": {"lattice_constants_Å": {"HSE06": [2.889], "r²SCAN+rVV10": [2.892], "rev-vdW-DF2": [2.907]}, "bonds_in_HSE06_Å": {"Si–N": [1.73, 1.74], "W–N": [2.08]}, "band_gap_eV": {"HSE06": 2.64, "screened hybrid": 3.26, "r²SCAN+rVV10": 2.24, "rev-vdW-DF2": 2.08, "r²SCAN+rVV10 with spin–orbit coupling": 2.23, "G₀W₀ from r²SCAN, on HSE06's structure": 3.07}, "valence_band_from_the_vacuum_eV": {"HSE06": -5.48, "screened hybrid": -5.79, "r²SCAN+rVV10": -5.22, "rev-vdW-DF2": -5.35, "r²SCAN+rVV10 with spin–orbit coupling": -5.22}, "static_screening_length_in_r²SCAN+rVV10_Å": 46.8, "formation_energy_eV_per_formula_unit": {"HSE06": -7.08, "r²SCAN+rVV10": -7.95, "rev-vdW-DF2": -7.24}}, "formation_energy_when_neutral_eV": {"from bcc Ta and bcc W": {"HSE06": -0.41, "r²SCAN+rVV10": -0.53, "rev-vdW-DF2": -0.44}}, "charge_with_the_Fermi_level_at_mid_gap": {"HSE06": "-1", "screened hybrid": "-1", "r²SCAN+rVV10": "-1", "rev-vdW-DF2": "-1"}, "charges_stable_within_the_gap": {"HSE06": [0, -1], "screened hybrid": [0, -1]}, "charge_transition_levels": [{"transition": "(0/-1)", "from_the_vacuum_eV": {"HSE06": -4.93, "screened hybrid": -4.88, "r²SCAN+rVV10": -4.75, "rev-vdW-DF2": -4.89, "r²SCAN+rVV10 with spin–orbit coupling": -4.75}, "above_the_valence_band_eV": {"HSE06": 0.55, "screened hybrid": 0.91, "r²SCAN+rVV10": 0.47, "rev-vdW-DF2": 0.46, "r²SCAN+rVV10 with spin–orbit coupling": 0.47}, "below_the_conduction_band_eV": {"HSE06": 2.08, "screened hybrid": 2.35, "r²SCAN+rVV10": 1.77, "rev-vdW-DF2": 1.62, "r²SCAN+rVV10 with spin–orbit coupling": 1.76}}], "agreement_of_the_methods": "HSE06, r²SCAN+rVV10 and rev-vdW-DF2 agree on the sign of the formation energy from the elements, and span 0.12 eV, or 23% of the largest. HSE06, screened hybrid, r²SCAN+rVV10 and rev-vdW-DF2 agree on its charge at mid-gap. From the vacuum, the 4 functionals' (0/-1) levels span 0.18 eV, or 7% of HSE06's gap.", "states": [{"charge": 0, "method": "HSE06", "net_spin_μB": 1, "structure": "One Ta lies on a site of W, with 6 N at 2.11 Å and 6 W at 2.91 Å.", "largest_moments_μB": ["Ta 0.10", "W 0.05", "W 0.05", "W 0.05", "W 0.05", "W 0.05", "W 0.05"], "Bader_charges_e": ["Ta +2.21"], "one_electron_levels_in_the_gap_eV": {"HSE06": ["0.33: down, empty, 49% on W, 36% on N, 8% on Si, 7% on Ta"], "r²SCAN+rVV10 with spin–orbit coupling": ["0.15: empty"]}, "nearest_atoms": ["Ta 0.00 0.00 0.00", "N 0.00 1.70 1.24", "N -1.47 -0.85 1.24", "N -1.47 -0.85 -1.24", "N 0.00 1.70 -1.24", "N 1.47 -0.85 1.24", "N 1.47 -0.85 -1.24", "W -1.45 2.52 0.00", "W -2.91 0.00 0.00", "W 1.46 -2.52 0.00", "W 2.91 0.00 0.00", "W 1.45 2.52 0.00", "W -1.46 -2.52 0.00"]}, {"charge": -1, "method": "HSE06", "net_spin_μB": 0, "structure": "One Ta lies on a site of W, with 6 N at 2.11 Å and 6 W at 2.90 Å.", "Bader_charges_e": ["Ta +2.19"], "one_electron_levels_in_the_gap_eV": {"HSE06": [], "r²SCAN+rVV10 with spin–orbit coupling": ["0.14 (×2): filled"]}, "charge_correction_eV": 1.11, "nearest_atoms": ["Ta 0.00 0.00 0.00", "N 0.00 1.70 1.25", "N 0.00 1.70 -1.25", "N 1.47 -0.85 1.25", "N 1.47 -0.85 -1.25", "N -1.47 -0.85 1.25", "N -1.47 -0.85 -1.25", "W -1.45 2.51 0.00", "W 1.45 -2.51 0.00", "W 2.90 0.00 0.00", "W 1.45 2.51 0.00", "W -2.90 0.00 0.00", "W -1.45 -2.51 0.00"]}], "run_times": ["r²SCAN+rVV10 single point in our DFT code (112 atoms): 21 s on 4 vCPUs (AMD EPYC).", "r²SCAN+rVV10 rough relaxations of the search, up to eight in turn, in our DFT code, 14 runs (112 atoms): 90 to 6,696 s each on 4 vCPUs (AMD EPYC 9755).", "relaxations with a learned potential, and not DFT (112 atoms): 6 s on one shared H100.", "r²SCAN+rVV10 single point in our DFT code, 4 runs (252 atoms): 49 to 222 s each on 16 vCPUs (AMD EPYC, AMD EPYC 9755).", "r²SCAN+rVV10 relaxation in our DFT code, 5 runs (252 atoms): 161 to 438 s each on 16 vCPUs (AMD EPYC 9755, AMD EPYC 9845).", "HSE06 single point in our DFT code (252 atoms): 15 s on one H200.", "HSE06 relaxation in our DFT code, 3 runs (252 atoms): 15 to 29 s each on one H100.", "HSE06 search for a lower electronic state in our DFT code, 2 runs (252 atoms): 59 to 70 s each on one H100.", "r²SCAN+rVV10 search for a lower electronic state in our DFT code, 2 runs (252 atoms): 466 to 652 s each on 16 vCPUs (AMD EPYC 9755).", "screened hybrid single point in our DFT code (252 atoms): 31 s on one H200.", "screened hybrid single point with a search for a lower electronic state in our DFT code, 2 runs (252 atoms): 59 to 155 s each on one H100.", "rev-vdW-DF2 single point in our DFT code (252 atoms): 57 s on 16 vCPUs (AMD EPYC).", "rev-vdW-DF2 relaxation with a search for a lower electronic state in our DFT code, 2 runs (252 atoms): 132 to 495 s each on 16 vCPUs (AMD EPYC 9755, Intel Xeon 6975P-C).", "r²SCAN+rVV10 spin–orbit single point in our DFT code (252 atoms): 18 s on one H200.", "r²SCAN+rVV10 spin–orbit single point with a search for a lower electronic state in our DFT code, 2 runs (252 atoms): 31 to 54 s each on one H100."]}